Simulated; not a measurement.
{"formula": "Ca2AgIn", "space_group": "Fm-3m", "property": "optical response and colour of a metal", "method": {"name": "r²SCAN", "program": "dft", "known_error": "In our tests on 21 metals, its reflectance near 633 nm missed the measured one by 4 percentage points in the median, but by 19 to 28 in copper, TiN and AuAl₂, and in an earlier test by 38 in VN."}, "notes": ["The spectrum is that of independent particles, without local fields or spin–orbit coupling. The free electrons' damping isn't calculated, but taken as 0.1 eV. The transitions between bands are smeared by 0.1 eV, and their lifetimes, which would smooth peaks and dips, are left out.", "A reflectance is a flat surface's at normal incidence, and the colour is that of its mirror reflection in daylight. They and ε are means over polarisations. The film is free-standing and has that mean ε, and the sunlight is AM1.5G. The sphere is far smaller than the wavelength, and a value for a range is a mean over photon energy. The dip is the lowest clear local minimum from 390 to 750 nm, and its place is only rough.", "r²SCAN puts the filled d bands of Ag too high, so any transitions from them begin too low, in a true metal by some tenths of an eV.", "The lowest plasmon is taken as the first energy at which ε₁ rises through zero with an ε₂ under 2, or under 5 if that zero is sharp. The strongest peak of energy loss can lie far higher. Over 8 eV ε₁ often grazes zero, so the plasmon can be many eV wide, and another zero could have counted. Its energy hasn't been tested against measurement."], "caution": "The crystal's structure or ground state is in some doubt; see the notes after the results.", "values": {"unscreened_plasma_energy_of_free_electrons_eV": 5.45, "lowest_plasmon_eV": 10.47, "interband_onset_eV": null, "reflectance_percent": {"450 nm": 52, "550 nm": 33, "633 nm": 41, "650 nm": 48}, "permittivity_at_633_nm": {"ε1": -1.9, "ε2": 4.5}, "dip_in_reflectance": {"wavelength_nm": 580, "reflectance_percent": 29}, "interband_ε2": {"0.5 eV": 71, "0.75 eV": 23, "1 eV": 8.4, "1.25 eV": 5.0, "1.5 eV": 4.0, "2 eV": 4.3, "3 eV": 7.6, "5 eV": 4.2}, "plasmonic_quality_−ε1/ε2_at_633_nm": 0.42, "colour_CIELAB": {"L*": 67, "a*": 5, "b*": -17, "C*": 18}, "sunlight_absorbed_by_an_opaque_piece_percent": 34, "daylight_through_a_10_nm_film_percent": 49, "absorption_of_a_small_sphere_in_water_um2_per_um3": {"400 to 700 nm": 31, "700 to 1350 nm": 8.4}, "mean_interband_ε2_from_800_to_2500_nm": 17}, "structure": {"cell": {"a": 7.538}, "sites": [["Ca", "8c", 0.25, 0.25, 0.25], ["Ag", "4a", 0, 0, 0], ["In", "4b", 0.5, 0.5, 0.5]], "relaxed_in": "r²SCAN", "starting_structure": "a calculated one from the Alexandria database"}, "ground_state": {"method": "r²SCAN", "program": "dft", "energy_above_hull_meV_per_atom": 30, "magnetic_order": "none"}, "notes_on_the_results": {"notes": ["The mean ε₁ first rises through zero at 2.07 eV, but with an ε₂ of 5.1 that is too damped to count as a plasmon. The lowest zero that is sharp, or has little loss, is the plasmon at 10.47 eV.", "Up to 8 eV, the mean ε₂ of the transitions between bands has local peaks of 12 at 2.5 eV, 5.5 at 4.8 eV, 4.3 at 6.3 eV and 3.5 at 7.3 eV. It is already over 1 at 0.3 eV, the lowest energy that is looked at, so no onset is given. A clear window, in which it stays under 1 just above the plasmon, is looked for only where the plasmon lies under 5 eV.", "Between 0.5 and 5 eV, a small sphere of it in water absorbs with its most prominent peak at 1.87 eV, where its cross-section for each volume is 47 μm² per μm³ and ε is −3.5 + 4.3i. By 5 eV that cross-section has risen further, to 115. The sphere's plasmon needs ε₁ near −3.5 and a small ε₂.", "The remaining notes are on the crystal's structure and ground state.", "Another structure of this formula, one from Alexandria in space group P2/m, lies 10 meV per atom below the crystal."]}, "run_times": {"this_property": ["r²SCAN single point with independent-particle optics (4 atoms, 8×8×8 k-mesh, 67 bands, k·p interpolation between the k-points): 35 s on 4 vCPUs (Intel Xeon)."]}}